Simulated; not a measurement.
{"formula": "CsMnICl2", "space_group": "R-3m", "property": "refractive index and optical absorption", "method": {"name": "r²SCAN+U+rVV10 by independent particles, moved to HSE06's gap, without excitons, local fields, phonons or spin–orbit coupling", "program": "dft", "known_error": "We have no test on magnets, and in our tests on 54 other crystals with direct gaps over 1.2 eV, it missed the refractive index measured below the gap by 3% on average."}, "notes": ["In a magnet one shift for all transitions is crude, and those within an ion's own shell, which colour many such crystals, are missing. If p, d or f levels of I form a band edge, spin–orbit coupling mixes them, which can shrink the spread between polarisations.", "Spin–orbit coupling, which is left out, narrows the band gap by an estimated 0.29 eV, and may move the onsets by as much.", "The onsets share the error of HSE06's gap. We have no test on such salts of divalent manganese, and in our tests on ten ionic halides without moments, to which it gave 4 to 6 eV, HSE06 was 1.1 to 2.6 eV narrower than the measured band gap.", "The remaining notes are on the crystal's structure and ground state.", "In our tests on five chlorides and bromides, the gap in r²SCAN with a U was up to 1.5 eV too narrow.", "With spin–orbit coupling a gap in r²SCAN+U+rVV10 is usually too narrow, so it needn't be nearer the real one than the gap without.", "r²SCAN+U+rVV10 can choose the wrong magnetic order, or give one to a crystal that really has none."], "caution": "The crystal's structure or ground state is in some doubt; see the notes after the results.", "structure": {"cell": {"a": 7.773, "c": 28.723}, "sites": [["Cs", "3a", 0, 0, 0], ["Cs", "6c", 0, 0, 0.2146], ["Mn", "3b", 0, 0, 0.5], ["Mn", "6c", 0, 0, 0.3939], ["I", "9e", 0.5, 0, 0], ["Cl", "18h", 0.1508, 0.8492, 0.5533]], "relaxed_in": "r²SCAN+U+rVV10 (U = 1.7 eV on Mn)", "starting_structure": "a calculated one, made by putting other elements into a structure from the Materials Project or the Crystallography Open Database and relaxing it with the learned potential PET-OMat"}, "values": {"refractive_index_at_long_wavelengths": 1.83, "electronic_permittivity": 3.36, "refractive_index_at_589_nm": 1.88, "refractive_index_at_589_nm_by_polarisation": {"across c": 1.88, "along c": 1.87}, "birefringence_at_long_wavelengths": 0.004, "birefringence_at_589_nm": 0.009, "abbe_number": 25, "onset_of_direct_absorption_at_1_per_μm_eV": 4.06, "onset_above_band_gap_eV": 0.0, "onset_of_direct_absorption_at_10_per_μm_eV": 4.24, "direct_absorption_at_589_nm_per_μm": 0, "efficiency_of_an_ideal_solar_cell_0.5_μm_thick_by_direct_absorption_percent": 0.0}, "ground_state": {"method": "r²SCAN+U+rVV10", "program": "dft", "energy_above_hull_meV_per_atom": 53, "magnetic_order": "antiferromagnetic"}, "notes_on_the_results": {"notes": ["Every transition is moved up by 0.57 eV, which makes the least direct gap 4.06 eV, as in HSE06. That is also its band gap.", "The transition across r²SCAN+U+rVV10's least direct gap is allowed: its Kane energy 2|p|²/m is 1.43 eV, as a mean over polarisations (2.1 across c and 0.00 along c). That is summed over the 4 transitions within about 0.03 eV of the lowest. Another strong transition lies only 0.05 eV higher, and isn't counted.", "Some polarisation reaches 1 per μm at 4.06 eV, and at 4.72 eV all of them do, a spread of 0.66 eV. By axis, it is first reached at 4.06 eV across c and 4.72 eV along c.", "Up to 11 eV, the mean ε₂, smoothed by 0.1 eV, has peaks of 1.3 at 4.3 eV, 1.8 at 5.2 eV, 1.9 at 5.8 eV and 4.6 at 7.5 eV.", "The remaining notes are on the crystal's structure and ground state.", "The ground state's band edges weren't searched for again with spin–orbit coupling, so its gap with that may be too wide."]}, "run_times": {"this_property": ["HSE06 single point with band energies (30 atoms, 16 k-points, bands at 1 k-point, spin-polarised): 3.1 min on 32 vCPUs (Intel Xeon).", "r²SCAN+U+rVV10 single point with independent-particle optics (30 atoms, 49 k-points, 366 bands, k·p interpolation between the k-points, spin-polarised): 2.9 min on 16 vCPUs (Intel Xeon).", "r²SCAN+U+rVV10 single point with independent-particle optics (30 atoms, 49 k-points, 1 k-point for the optics, 100 empty bands, spin-polarised): 73 s on 16 vCPUs (Intel Xeon).", "Together these used 2.8 vCPU-hours."]}}